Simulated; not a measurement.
{"formula": "CuCl", "space_group": "F-43m", "property": "the optical frequencies, with the atoms that move in each", "method": {"name": "lattice dynamics at Γ, starting from the crystal as relaxed in optB88-vdW", "program": "VASP 6.6.1", "run_in": "optB88-vdW", "as_run": ["VASP calculated the vibrations at Γ from displacements in optB88-vdW, for the relaxed crystal."], "in_general": "The harmonic frequencies at the zone centre of the primitive cell are calculated in the ground state's own method and magnetic order, for a metal or an insulator. They leave out the longitudinal shift, anharmonicity and the rest of the zone, so they can't show that a crystal is stable. Against 15 or more crystals' measurements, r²SCAN's and HSE06's highest frequency was typically 2 or 3% off, more if soft. Our DFT code gives the force constants, or VASP the forces on displaced atoms, from which our own scripts take them. The scripts impose the crystal's symmetry and the acoustic sum rule, and find the modes."}, "notes": ["VASP calculated the vibrations at Γ from displacements in optB88-vdW, for the relaxed crystal."], "values": {"lowest_optical_vibration_at_Γ_in_cm⁻¹": 144, "highest_vibration_at_Γ_without_the_longitudinal_shift_in_cm⁻¹": 144}, "structure": {"cell": {"a": 5.408}, "sites": [["Cu", "4a", 0, 0, 0], ["Cl", "4c", 0.25, 0.25, 0.25]], "relaxed_in": "optB88-vdW", "starting_structure": "a measured one from the Crystallography Open Database"}, "notes_on_the_results": {"notes": ["Optical vibrations at Γ in cm⁻¹: 144 (×3). Its kinetic energy is 64% Cl and 36% Cu. In a polar crystal these are the transverse frequencies.", "Each element's frequency in cm⁻¹, if one of its atoms moved in every primitive cell, all in step, with the other atoms held, as a root mean square over sites and directions: Cu 86 and Cl 115. That leaves out the forces between an atom and its own copies, the nearest 3.8 Å away, so an atom that moved alone could be far faster. The root mean square of all the frequencies at Γ, with the three acoustic ones as zero, is 102 cm⁻¹."]}, "run_times": {"this_calculation": ["VASP, optB88-vdW forces in one displaced cell for Γ phonons, 4 runs (2 atoms, 1,024 k-points): 27 to 54 s each on 16 vCPUs, summing to 2.4 min."]}}